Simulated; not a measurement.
{"formula": "CdCr2Se4", "space_group": "Fd-3m", "property": "magnetic ground state among collinear orders", "method": {"name": "r²SCAN", "program": "dft", "known_error": "On insulators without a U in our tests, it told rightly whether a magnet has a net moment or is an antiferromagnet in 124 of 135, missed measured ordered moments by 0.4 μB on average, and gave an order to 9 of 22 that really have none. Its competing phases and elements may have used one too. Put on one zero, their energies agreed within 0.13 meV per atom in nine of ten, but about one magnetic run in fifty ended in another state."}, "notes": ["The moments are spins alone, and a site's is that within a sphere whose radius is about 0.4 of its atom's shortest bond."], "caution": "Some of these results are doubtful; see the notes after them.", "structure": {"origin_choice": 2, "cell": {"a": 10.81}, "sites": [["Cd", "8a", 0.125, 0.125, 0.125], ["Cr", "16d", 0.5, 0.5, 0.5], ["Se", "32e", 0.2646, 0.2646, 0.2646]], "relaxed_in": "r²SCAN", "starting_structure": "a measured one from the Crystallography Open Database"}, "values": {"magnetic_order": "ferromagnetic", "kind_of_order_is_decided_in_this_method": true, "net_moment_μB_per_formula_unit": 6.0, "magnetisation_T": 0.44, "site_moments_μB": {"Cr": 2.96, "Se": -0.1}, "list_of_orders": [{"order": "parallel spins", "energy_meV_per_magnetic_atom": 0}, {"order": "spins opposed in 1/4 of the Cr–Cr pairs at 3.82 Å and half at 6.62 Å", "energy_meV_per_magnetic_atom": 17.4}, {"order": "spins opposed in 1/3 of the Cr–Cr pairs at 3.82 Å and 2/3 at 6.62 Å", "energy_meV_per_magnetic_atom": 22}, {"order": "spins opposed in 2/3 of the Cr–Cr pairs at 3.82 Å and 1/3 at 6.62 Å", "energy_meV_per_magnetic_atom": 51}]}, "measured": ["The measured magnetic order is ferromagnetic, by SQUID magnetometry, on a polycrystal, at low temperature (Hejtmánek et al., arXiv:2603.00358, 2026).", "The measured net moment is 6 μB per formula unit, at a low temperature, by SQUID magnetometry, on a polycrystal (Hejtmánek et al., arXiv:2603.00358, 2026).", "A real order can be non-collinear, or repeat over a longer distance than any of the few arrangements that are calculated.", "A measured moment includes the orbital part, which a calculation without spin–orbit coupling leaves out.", "Measured: saturation magnetisation 0.45 T (extrapolated to 0 K).", "Measured: saturation magnetisation 0.448 T (spinel, 4.2 K).", "Measured: saturation moment per atom 0.849 μB (spinel, single crystal, 4.2 K, flux grown).", "Measured: saturation moment per atom 0.8571 μB (powder, SQUID magnetometry at low temperature).", "Measured: saturation moment per atom 0.803 μB (spinel)."], "ground_state": {"method": "r²SCAN", "program": "dft", "energy_above_hull_meV_per_atom": 0}, "notes_on_the_results": {"notes": ["By their coarse meshes of k-points, the list's energies can be several meV off.", "This is the lowest state found from six collinear starts. The list's distances and energies, per Cr, are from rougher runs with fewer k-points, on the structure relaxed from parallel spins. With the two compared states relaxed and with the full k-points, the best other state lies 17.1 meV per Cr higher. The list leaves out further states, from +59 up.", "Without a U, the gap in r²SCAN of a compound with moments on an open d shell can be several times too narrow."]}}